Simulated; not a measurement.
{"formula": "CaAu2O4", "space_group": "I4_1/a", "property": "point defect", "of": {"defect": "La on Ca's site"}, "method": {"name": "r²SCAN supercell at one k-point, searched from several starting structures in PBEsol, corrected for its size, and set against HSE06's band edges", "program": "VASP 6.6.1, with our DFT code for the band edges and the permittivity, and pydefect 0.10.1 for the correction", "known_error": "Twenty donors' levels were 0.15 eV from measured ones on average, but the seven deeper than 0.1 eV were 0.4 off and the worst 1.4; formation energies were 0.5 eV off for Schottky and Frenkel pairs, nearly all in halides, and a like calculation of neutral oxygen vacancies was 0.8 eV off."}, "notes": ["Charges from +1 to −1 were calculated, in a supercell of 70 atoms whose images lie 10.1 Å apart. There, at one mean-value k-point, away from Γ, VASP relaxed eight defect structures with PBEsol, and then, with r²SCAN, the best at each charge that the defect held. A relaxation stops, often at its first step in the second functional, once it is predicted to gain under 4 meV more in the first or 8 meV in the second, and that gain is counted. One that runs out of steps may have up to 50 meV left. The size correction (after Kumagai and Oba) uses a static permittivity of 9.5 to 11.8 by axis.", "The remaining notes are on the crystal's structure and ground state.", "The measured crystal that matches it was made under high pressure, and may be only metastable at normal pressure.", "In our tests on compounds of Rh, Ir, Pd, Pt or Au with oxygen or a halogen, the gap in r²SCAN was typically 30 to 50% narrower than HSE06's, which may itself be too wide.", "With spin–orbit coupling a gap in r²SCAN is usually too narrow, so it needn't be nearer the real one than the gap without."], "caution": "Some of these results are doubtful; see the notes after them.", "values": {"host_band_gap_eV": 3.35, "stable_charges": [1, 0], "further_charges_may_be_stable": true, "transition_levels": [{"charges": "+1/0", "above_valence_band_eV": null, "below_conduction_band_eV": null}], "formation_energy_with_fermi_level_at_valence_band_top_eV": {"+1": -1.73, "0": null}, "formation_energy_with_fermi_level_in_mid_gap_eV": -0.05, "growth_for_these_energies": {"chemical_potentials_from_elements_at_0_K_eV": {"La": -8.24, "Ca": -5.7}, "in_equilibrium_with": ["elemental Au", "solid CaO from the Materials Project", "solid La₃AuO₆ (structure by analogy)"]}, "unpaired_electrons": {"+1": 0, "0": 1}}, "structure": {"origin_choice": 2, "cell": {"a": 6.012, "c": 10.07}, "sites": [["Ca", "4a", 0, 0.25, 0.125], ["Au", "8d", 0, 0, 0.5], ["O", "16f", 0.1564, 0.0445, 0.3256]], "relaxed_in": "r²SCAN", "starting_structure": "a measured one from the Crystallography Open Database"}, "ground_state": {"method": "r²SCAN", "program": "our DFT code", "energy_above_hull_meV_per_atom": 0, "magnetic_order": "none"}, "notes_on_the_results": {"notes": ["Aligned by the mean electrostatic potential, HSE06's valence-band top lies 0.92 eV below r²SCAN's, and its conduction-band bottom 0.44 eV above r²SCAN's, whose gap is 1.99 eV with the supercell's settings. These values leave out spin–orbit coupling, which narrows the ground state's gap by 0.15 eV. Unless it is said below, a deep level stays put while those edges move, so its depth changes by that edge's shift.", "It isn't known whether the defect can turn negative.", "At a charge of +1, it has 8 O at 2.49 to 2.55 Å, where Ca had 8 O at 2.46 to 2.55 Å. At a charge of 0 the defect has the localised electron. 41% of its orbital is on one Au, with 43% in all on four O nearby. The Au's 4 bonds to O, of 2.01 Å, lengthen by 0.11 Å.", "By these energies the crystal can't form from O₂ at 1000 K and 1 bar (−1.10 eV for O), so the growth that needs the least of that gas is taken, whether or not it is the best.", "The following capture's numbers are only for information, and aren't settled, since the energy of one of its two charges isn't. At a charge of 0 the defect can capture a hole from the valence-band top, which frees 2.84 eV. The atoms then move, by 1.7 amu^½ Å in mass-weighted distance, and give 0.58 eV to phonons, so the emission peaks at 2.26 eV. Of that relaxation, 0.12 eV is the correction for the cell's size, mostly for the ions' polarisation beyond it. The motion and its forces are only those within the cell. By the forces that set off that motion, the phonons' mean energy is 56 meV, and so the Huang–Rhys factor is 10. That makes the band 0.42 eV wide at half its height in the cold, and 0.48 eV at 300 K. The two states' parabolas cross 2.2 eV up, which is the classical barrier to capture without light. Any error in HSE06's gap passes into these energies.", "Where La has a partly filled d or f shell, its levels are less sure, since r²SCAN misplaces such a shell. At a charge of −1 the extra electrons spread widely from each of the search's usual starting structures that settled in PBEsol, whose conduction band lies too low. So four distorted starting structures were relaxed again at a k-point where that band lies 0.21 eV higher. None gave a settled structure with those electrons localised in the gap. A DX centre isn't ruled out.", "At a charge of 0 the electron is loosely trapped. In our tests such ones came out up to 1.1 eV deeper than in HSE06, so that charge's energy and levels aren't settled.", "These numbers aren't settled, and are only for information. With the Fermi level at the valence-band top, the formation energy came out at 1.11 eV at a charge of 0. A localised carrier's energy is from an orbital of the distorted cell without it, and moves with its band edge from r²SCAN to HSE06. Counted from the valence-band top, the runs put the level (+1/0) at 2.84 eV.", "With the Fermi level less than 1.73 eV above the valence-band top its energy is below zero, so it would form until it had pushed the Fermi level back.", "Only the nearest neighbours are listed, so longer bonds may be left out. HSE06 often makes so wide a gap too narrow, by a few tenths of an eV or, in the widest, by over 2 eV, so levels may lie further from one edge or both than is given, and one just inside the true gap may be missed. The edges' error also passes into the formation energies of charged states, and of those with a shallow or localised carrier."]}, "run_times": {"this_property": ["Our DFT code, r²SCAN single point (14 atoms, 4×4×4 k-mesh): 8 s on 4 vCPUs (AMD EPYC).", "Our DFT code, HSE06 single point with band energies (14 atoms, 4×4×4 k-mesh, bands at 1 k-point): 33 s on 16 vCPUs (AMD EPYC).", "Our DFT code, r²SCAN single point with band energies (14 atoms, 5×5×5 k-mesh, bands at 4 k-points): 9 s on 4 vCPUs (AMD EPYC).", "Our DFT code, r²SCAN DFPT Γ-point phonons, permittivity and Born charges with their ground state (14 atoms, 75 k-points, further k-points of its own for the field's response): 26 s on 16 vCPUs (AMD EPYC).", "pydefect, finite-size charge corrections, 11 runs: 2 to 3 s each on 4 vCPUs (Intel Xeon), summing to 24 s.", "Its runs, timed or not, include those on the perfect crystal, and any on an element, but not those behind its hull of competing phases."]}}